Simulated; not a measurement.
{"formula": "Ba4NiFe3O12", "space_group": "R-3m", "property": "Bader charges", "method": {"name": "r²SCAN+U (U = 2.4 eV on Ni and 2.5 eV on Fe), with Bader's analysis of the density", "program": "our DFT code", "known_error": "In our tests on over 100 crystals, our DFT code's and VASP's mean charges of an element differed by 0.01 e in the median, and by about 0.3 e at most, in perchlorates, where our DFT code's match a calculation with all the electrons."}, "notes": ["Sites are numbered by element in the order of the structure's list, and are given only where an element's atoms differ by 0.05 e or more.", "A Bader charge is not an oxidation state: in a salt it's usually smaller, and in an alloy it also counts how the atoms share the space.", "Our own script averages the atoms' charges, and gives any maximum of the density on a bond between two like atoms of a non-metal or metalloid to those atoms.", "Electrons between the atoms, as in an electride, count as an atom's unless the density has a maximum there.", "The remaining notes are on the crystal's structure and ground state.", "r²SCAN+U can choose the wrong magnetic order, or give one to a crystal that really has none."], "caution": "The crystal's structure or ground state is in some doubt; see the notes after the results.", "structure": {"cell": {"a": 5.666, "c": 27.812}, "sites": [["Ba", "6c", 0, 0, 0.2123], ["Ba", "6c", 0, 0, 0.372], ["Ni", "3a", 0, 0, 0], ["Fe", "3b", 0, 0, 0.5], ["Fe", "6c", 0, 0, 0.0904], ["O", "18h", 0.1473, 0.8527, 0.9574], ["O", "18h", 0.1653, 0.8347, 0.1263]], "relaxed_in": "r²SCAN+U (U = 2.4 eV on Ni and 2.5 eV on Fe)", "starting_structure": "a calculated one from the Open Quantum Materials Database"}, "values": {"mean_charges_e": {"Ba": 1.62, "Ni": 1.49, "Fe": 1.93, "O": -1.14}, "charges_of_unlike_sites_e": {"O1": -1.09, "O2": -1.2}, "mean_basin_volumes_Å3": {"Ba": 21.2, "Ni": 6.5, "Fe": 6.9, "O": 12.1}}, "ground_state": {"method": "r²SCAN+U", "program": "our DFT code", "energy_above_hull_meV_per_atom": 9, "magnetic_order": "ferromagnetic", "kind_of_order_is_decided_in_this_method": false}, "notes_on_the_results": {"notes": ["The remaining notes are on the crystal's structure and ground state.", "The magnetic order is undecided, since the lowest states are too close to rank with confidence.", "The Fe ions lie on a symmetry axis and, by a rough count from the net moment, may have their d level partly filled, and no run started from a Jahn–Teller distortion that alternates from ion to ion. So r²SCAN+U could have missed a gap that needs such a distortion, or an order of the orbitals or charges.", "The crystal comes out as a metal with its U, which suits insulators: a U favours moments, and an order of charges or orbitals that would open a gap can be missed."]}, "run_times": {"this_property": ["Our DFT code, r²SCAN+U single point with Bader charges (20 atoms, 392 k-points, spin-polarised): 50 s on 16 vCPUs (AMD EPYC)."]}}